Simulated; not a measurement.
{"formula": "CuCoCrF6", "space_group": "P-31c", "property": "magnetic ground state among collinear orders", "method": {"name": "r²SCAN+U (U = 2.3 eV on Co and 1 eV on Cr)", "program": "dft", "known_error": "On oxides and halides with a U in our tests, it told rightly whether a magnet has a net moment or is an antiferromagnet in 158 of 184, missed measured ordered moments by 0.3 μB on average, and gave an order to 10 of 11 that really have none. Its competing phases and elements may have used any of our builds. Put on one zero, their energies agreed within 0.13 meV per atom in nine of ten, but about one magnetic run in fifty ended in another state."}, "notes": ["The moments are spins alone, and a site's is that within a sphere whose radius is about 0.4 of its atom's shortest bond.", "In our tests on five chlorides and bromides, the gap in r²SCAN with a U was up to 1.5 eV too narrow. We have tested no fluoride, whose gap may be several eV too narrow."], "caution": "Some of these results are doubtful; see the notes after them.", "structure": {"cell": {"a": 5.225, "c": 9.051}, "sites": [["Cu", "2b", 0, 0, 0], ["Co", "2c", "1/3", "2/3", 0.25], ["Cr", "2d", "2/3", "1/3", 0.25], ["F", "12i", 0.017, 0.3584, 0.6353]], "relaxed_in": "r²SCAN+U (U = 2.3 eV on Co and 1 eV on Cr)", "starting_structure": "a calculated one from the Alexandria database"}, "values": {"magnetic_order": "ferromagnetic", "kind_of_order_is_decided_in_this_method": false, "net_moment_μB_per_formula_unit": 6.0, "magnetisation_T": 0.65, "site_moments_μB": {"Cu": -0.06, "Co": 2.64, "Cr": 2.49, "F": 0.04}, "list_of_orders": [{"order": "parallel spins", "energy_meV_per_magnetic_atom": 0}, {"order": "spins opposed in none of the Co–Cr pairs at 3.02 Å and half at 4.53 Å", "energy_meV_per_magnetic_atom": 0.3}, {"order": "spins opposed in none of the Co–Cr pairs at 3.02 Å and all at 4.53 Å", "energy_meV_per_magnetic_atom": 0.7}, {"order": "spins opposed in half of the Co–Cr pairs at 3.02 Å and half at 4.53 Å", "energy_meV_per_magnetic_atom": 0.7}, {"order": "Co opposed to Cr (spins opposed in all of the Co–Cr pairs at 3.02 Å and all at 4.53 Å)", "energy_meV_per_magnetic_atom": 1.6}]}, "ground_state": {"method": "r²SCAN+U", "program": "dft", "energy_above_hull_meV_per_atom": 111}, "notes_on_the_results": {"notes": ["By their coarse meshes of k-points, the list's energies can be several meV off.", "The magnetic order is undecided, since the lowest states are too close to rank with confidence. One of them has opposed spins and no net moment, and the values are for another.", "This is the lowest state found from 15 collinear starts. The list's distances and energies, per Co or Cr atom, are from rougher runs with fewer k-points, on the structure relaxed from parallel spins. With the full k-points, and relaxed only where that promised a gain, the best other state lies 0.3 meV per Co or Cr atom higher. The gap depends on the order: in r²SCAN+U and on the same k-points, another state, with opposed spins and no net moment, has a gap that is 0.09 eV wider. In the rougher runs, an opposed order at +0.7 meV per Co or Cr atom has a gap in r²SCAN+U that is 0.15 eV wider than parallel spins'. The list leaves out further states, from +1.1 up.", "The electrons with a U may settle in several states, and this is the lowest that a search found in this cell. A run that starts from free atoms' orbitals, with high parallel spins, ends instead in a metal. That lies 93 meV per atom above the lowest state that a search of the orbitals finds, with both on a starting guess that a learned potential had relaxed and DFT hadn't."]}}